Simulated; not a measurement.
{"formula": "V5O9", "space_group": "P1", "property": "spontaneous polarisation and its reversal", "method": {"name": "r²SCAN+U (U = 1 eV on V), with a search for a non-polar structure from which the Berry phase could be followed, at 0 K", "program": "The DFT code, with our own scripts for that search", "known_error": "The error of these figures isn't known, since our tests against measurement counted no such run."}, "notes": ["Those differ slightly, which adds to the error of any difference between the runs, and can by itself fail a check.", "Of four far references that were found, DFT was given only the two that a learned potential, PET-OMat, chose after relaxing each itself. No value here is the potential's.", "References were sought only in the crystal's primitive cell. An antipolar order that needs a larger cell wasn't tried, and could lie far lower, even below the crystal.", "The search can miss a real ferroelectric, as in our tests it did NaNO₂, which reverses by turning its groups.", "The remaining notes are on the crystal's structure and ground state.", "In our tests on oxides, the gap in r²SCAN with a U missed measured ones by 0.5 eV on average, and was about as often too wide as too narrow.", "r²SCAN+U can choose the wrong magnetic order, or give one to a crystal that really has none."], "caution": "Some of these results are doubtful; see the notes after them.", "structure": {"cell": {"a": 5.526, "b": 6.953, "c": 8.396, "alpha": 70.44, "beta": 74.4, "gamma": 71.83}, "sites": [["V", "1a", 0, 0, 0], ["V", "1a", 0.0072, 0.4935, 0.0093], ["V", "1a", 0.2795, 0.1852, 0.5772], ["V", "1a", 0.2785, 0.6793, 0.5817], ["V", "1a", 0.5436, 0.8615, 0.161], ["V", "1a", 0.5555, 0.3557, 0.1603], ["V", "1a", 0.6389, 0.3403, 0.7796], ["V", "1a", 0.6372, 0.8236, 0.7958], ["V", "1a", 0.9133, 0.0202, 0.3887], ["V", "1a", 0.9241, 0.5321, 0.3704], ["O", "1a", -0.0056, 0.6831, 0.7843], ["O", "1a", 0.0219, 0.7202, 0.4483], ["O", "1a", 0.1831, 0.9818, 0.5077], ["O", "1a", 0.2153, 0.9748, 0.1641], ["O", "1a", 0.2507, 0.9916, 0.8274], ["O", "1a", 0.2896, 0.3678, 0.3512], ["O", "1a", 0.3301, 0.3797, 1.0036], ["O", "1a", 0.3651, 0.3745, 0.6667], ["O", "1a", 0.5252, 0.6401, 0.7231], ["O", "1a", 0.5525, 0.674, 0.3842], ["O", "1a", 0.5891, 0.6455, 0.047], ["O", "1a", 0.6513, 0.029, 0.5602], ["O", "1a", 0.6863, 0.0276, 0.9107], ["O", "1a", 0.6978, 0.0438, 0.2175], ["O", "1a", 0.8574, 0.3096, 0.9497], ["O", "1a", 0.8726, 0.3309, 0.2594], ["O", "1a", 0.8977, 0.3305, 0.6093], ["O", "1a", 0.9623, 0.7158, 0.1194]], "relaxed_in": "r²SCAN+U (U = 1 eV on V)", "starting_structure": "a calculated one from the Materials Project"}, "values": {"spontaneous_polarisation_μC_per_cm2": null, "switching_barrier_upper_bound_meV_per_atom": null, "polar_well_depth_upper_bound_meV_per_atom": null, "ideal_switching_field_upper_bound_MV_per_cm": null}, "ground_state": {"method": "r²SCAN+U", "program": "dft", "energy_above_hull_meV_per_atom": 0, "magnetic_order": "ferromagnetic"}, "notes_on_the_results": {"notes": ["This run failed a check, so its figures are only in these notes, as calculated, and aren't given as values. The non-polar structure that was found is so distant that, without a firm path to it, it says little of the polar well.", "No polarisation or barrier is given. The reference is a non-polar structure halfway to the reversed crystal, but its moments aren't the crystal's. Each atom is taken straight to a nearby place of its kind in the reversed copy, so routes on which a group turns far, and most on which layers slide, aren't tried.", "Relaxed with its symmetry held, the reference has space group P-1, and came out 48.7 meV per atom above the crystal.", "With its own axes and origin, it has a = 5.569 Å, b = 7.104 Å, c = 7.97 Å, alpha = 76.58°, beta = 80.34° and gamma = 73.04°, with V at 1a (0, 0, 0), V at 1c (0, 0.5, 0), V at 2i (0.1452, 0.2088, 0.6559), V at 2i (0.2372, 0.783, 0.61), V at 2i (0.3485, 0.1678, 0.2183), V at 2i (0.3985, 0.6693, 0.2008), O at 2i (0.0002, 0.686, 0.7776), O at 2i (0.0659, 0.6994, 0.1232), O at 2i (0.1729, 0.6874, 0.4284), O at 2i (0.2353, 0.0397, 0.4779), O at 2i (0.2586, 0.9565, 0.7957), O at 2i (0.2781, 0.958, 0.1401), O at 2i (0.3661, 0.326, 0.644), O at 2i (0.3692, 0.3511, 0.9785) and O at 2i (0.4804, 0.3668, 0.2966).", "Another reference, in space group P-1, lies 128 meV per atom above the crystal. It gives no polarisation, since its moments aren't the crystal's.", "The search found only far references, which take a large shear, or a shift of over 1.2 Å for some atom or 0.56 Å as a root mean square. A real crystal may well not switch by so long a route.", "With a U this crystal's electrons have several states, which weren't searched again in the reference. That could therefore lie lower, so its energy, the well's depth and the field aren't given as values. Where a reference slides back into the crystal, it is relaxed again from a symmetric filling of the orbitals, which can leave it tens of meV per atom too high."]}, "run_times": {"this_property": ["The learned potential PET-OMat, screening of polarisation-switching paths (28 atoms, 4 paths): 55 s on 4 vCPUs (AMD EPYC).", "r²SCAN+U relaxation, with its SCF unconverged, 2 runs (28 atoms, 80 k-points, spin-polarised, 5 steps): 9.5 to 16 min each on 16 vCPUs (AMD EPYC).", "r²SCAN+U relaxation, stopped by an error (28 atoms, 80 k-points, spin-polarised, 40 steps): 1.9 h on 32 vCPUs (AMD EPYC).", "r²SCAN+U relaxation, 3 runs (28 atoms, spin-polarised): from 80 s (72 k-points, 2 steps) to 4.1 min (80 k-points, 18 steps) on 16 vCPUs (AMD EPYC), summing to 7.6 min.", "r²SCAN+U single point, 2 runs (28 atoms, spin-polarised): 1.9 min (150 k-points) and 2.2 min (140 k-points) on 16 vCPUs (AMD EPYC).", "r²SCAN+U relaxation (28 atoms, 80 k-points, spin-polarised, 25 steps): 57 min on 32 vCPUs (AMD EPYC).", "r²SCAN+U relaxation (28 atoms, 60 k-points, spin-polarised, 2 steps): 32 s on 16 vCPUs (AMD EPYC).", "r²SCAN+U single point (28 atoms, 140 k-points, spin-polarised): 57 s on 16 vCPUs (AMD EPYC).", "r²SCAN+U single point with band energies, 3 runs (28 atoms, 140 k-points, spin-polarised): from 3.6 min (bands at 15 k-points) to 8.8 min (bands at 245 k-points) on 16 vCPUs (AMD EPYC), summing to 16 min.", "r²SCAN+U single point with band energies, 2 runs (28 atoms, 140 k-points, spin-polarised): 2.8 min (bands at 32 k-points) and 3.9 min (bands at 228 k-points) on 16 vCPUs (AMD EPYC).", "Together these used 109 vCPU-hours."]}}